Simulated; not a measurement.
{"formula": "SrCaZnN2", "space_group": "I4mm", "property": "large polarons", "method": {"name": "r²SCAN, by Fröhlich's model and Feynman's solution of it, from the band masses, the Born charges and the vibrations at Γ", "program": "dft", "known_error": "In our tests on six simple semiconductors and halides, the electrons' coupling lay within 20% of the value that follows from measurements in five (listed by Devreese, arXiv:cond-mat/0004497) and was half of it in CuCl (whose measured phonon we took from memory), and holes, edges of d or f bands and compounds of Pb, Bi or Po weren't tested."}, "notes": ["Masses are in electron masses, at the polar phonons' energy from each band edge, and α is the Fröhlich coupling. The model leaves out short-range forces, which can trap a carrier whatever its α.", "Here k is in the reciprocal vectors of the cell that is given.", "The remaining notes are on the crystal's structure and ground state.", "The gap in r²SCAN is typically 20 to 30% too narrow, by our tests."], "caution": "Some of these results are doubtful; see the notes after them.", "values": {"electron_frohlich_coupling": 1.45, "electron_polaron_binding_meV": 67, "electron_polaron_mass_m_e": 0.52, "hole_frohlich_coupling": 2.26, "hole_polaron_binding_meV": 109, "hole_polaron_mass_m_e": 2.0, "mean_longitudinal_polar_phonon_meV": 46}, "structure": {"cell": {"a": 3.733, "c": 12.611}, "sites": [["Sr", "2a", 0, 0, 0], ["Ca", "2a", 0, 0, 0.322], ["Zn", "2a", 0, 0, 0.658], ["N", "2a", 0, 0, 0.5134], ["N", "2a", 0, 0, 0.802]], "relaxed_in": "r²SCAN", "starting_structure": "a calculated one from the Open Quantum Materials Database"}, "ground_state": {"method": "r²SCAN", "program": "dft", "energy_above_hull_meV_per_atom": 33, "magnetic_order": "none"}, "notes_on_the_results": {"notes": ["ε∞ is 5.70 and ε₀ is 18.2, and 1/ε∞ − 1/ε₀, as a mean over directions, is 0.122. The longitudinal polar modes that screen most lie between 21 and 92 meV. One mean stands for them only roughly.", "Electrons, at Γ: the conductivity mass is 0.39, and α uses ⟨√m⟩² = 0.42. Summed over the polar modes, α is 1.45, and with a mean phonon of 45 meV the length √(ħ/2mω) is 14.1 Å. The polaron is bound by 66.8 meV, and its mass is 0.52. Another valley at a point near k = (0.49, 0, 0), 0.06 eV further from the gap, is left out.", "Holes, at the zone-boundary point k = (0, 0, 1): the conductivity mass is 1.1, and α uses ⟨√m⟩² = 1.2, over 2 bands. Summed over the polar modes, α is 2.26, and with a mean phonon of 47 meV the length √(ħ/2mω) is 8.1 Å. The polaron is bound by 109 meV, and its mass is 2.0. With the band's anisotropy, the coupling is taken to add to the polaron's mass as α = 2.98 would in a round band. The bands' mixing, which is left out, would make the polaron heavier. By direction and band, the masses run from about 0.35 to 7.8 or more, so one mass stands for them only roughly. At Γ the valence bands are within 0.05 eV of this edge, which a parabola with that conductivity mass wouldn't be, so the holes' values are rough.", "With so narrow a calculated gap, ε∞ and a light band's mass can be far off, and the polarons' values with them."]}, "run_times": {"this_property": ["r²SCAN DFPT Γ-point phonons, permittivity and Born charges with their ground state (5 atoms, 243 k-points, further k-points of its own for the field's response): 15 s on 16 vCPUs (Intel Xeon).", "r²SCAN single point with band energies, 5 runs (5 atoms, 100 k-points): from 5 s (bands at 11 k-points) to 7 s (bands at 49 k-points) on 4 vCPUs (AMD EPYC), summing to 29 s.", "Together these used 5.9 vCPU-minutes."]}}